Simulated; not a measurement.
{"material": "amorphous Hf₉₁Ti₉ oxide", "family": "amorphous high-κ oxides", "design": {"base": "Hf", "second": "Ti", "second_percent": 9, "third": null, "third_percent": 0, "fourth": null, "fourth_percent": 0, "nitrogen": 0}, "nominal_atomic_percent": {"Hf": 30.33, "O": 66.67, "Ti": 3.0}, "method": "One cell of this glass, which learned potentials quenched from the melt and DFT then relaxed. One cell's values scatter about the glass's. Springs kept the hot anions from pairing. So fast a quench leaves more disorder than a real glass has, and the composition may really crystallise or unmix. VASP then calculated the cells in r²SCAN+rVV10 at one k-point, without spin. A cell counts as relaxed if no force is over 0.15 eV/Å. A learned potential proposes how the ions follow a strain or a field, and directions in which it slides are pinned. That can leave one cell's modulus a fifth too high. The moduli are Voigt's averages, an upper bound. Neighbours are counted within 1.32 times the cation's usual distance to its three nearest anions, and their means are over the cations. The mean bond length averages each kind of bond's median. The formation energy is from the elements' crystals and molecules, whose runs had their own cutoff and k-meshes, with no correction. The electrons' responses are plain r²SCAN's. The spectrum is of independent electrons on a finer mesh, with the empty bands raised by HSE06's shift. Tauc's line is fitted where α is 30,000 to 200,000 per cm, and no gap is given where it ends well below the cells' lowest transitions. The index is at 633 nm, from ε∞ in a finite field, with that spectrum's dispersion.", "check_against_measurements": {"summary": "Against measurements on dense films and bulk glasses of oxides and oxynitrides, this method's mean error, and its root-mean-square error in a change, were: density 1% low and 5% (45 cases); Young's modulus 18% low and 21% (29 cases); index 1% high and 3% (34 cases); dielectric constant κ 3% low and 37% (76 cases); Tauc gap 13% low and 23% (31 cases, and 1 with no value). Over amorphous materials of all sorts, they were 1% high and 2% for 50 bond lengths, and 1% high and 13% for 53 coordination numbers. No formation energy or thermal conductivity was compared.", "properties": {"density": {"bar": "met", "least_change_taken_as_resolved": "12%"}, "Young's modulus": {"bar": "missed, with an error in a change of 21% (23% among films), against a bar of 11% and 64% for predicting no change", "least_change_taken_as_resolved": "26%"}, "refractive index": {"bar": "missed, with an error in a change of 4.1% among films, against a bar of 3.5% and 19% for predicting no change", "least_change_taken_as_resolved": "7%"}, "dielectric constant κ": {"bar": "missed, with an error in a change of 37% (45% among films), against a bar of 15% and 90% for predicting no change", "least_change_taken_as_resolved": "57%"}, "Tauc gap": {"bar": "missed, with an error in a change of 23%, against a bar of 9% and 39% for predicting no change", "least_change_taken_as_resolved": "26%"}, "mean bond length": {"bar": "missed, with an error in a change of 2.7% among films, against a bar of 2% and 22% for predicting no change", "least_change_taken_as_resolved": "4%"}, "mean coordination number": {"bar": "missed, with an error in a change of 13% (15% among films), against a bar of 10% and 69% for predicting no change", "least_change_taken_as_resolved": "17%"}}}, "atoms_in_the_cell": {"Hf": 30, "O": 66, "Ti": 3}, "density_g_per_cm3": 9.083, "youngs_modulus_gpa": 156.606, "mean_coordination": 6.303, "mean_bond_length_angstrom": 2.087, "formation_energy_ev_per_atom": -3.689, "static_dielectric_constant": 20.068, "refractive_index": 2.124, "tauc_gap_ev": 4.252, "bulk_modulus_gpa": 145.761, "shear_modulus_gpa": 59.279, "electronic_dielectric_constant": 4.371, "hse06_gap_between_levels_at_gamma_ev": 4.567, "failures": [], "structure_from_the_learned_potential": {"cubic_cell_side_angstrom": 10.628, "positions_angstrom": {"Hf": [[7.444, 10.0, 2.42], [7.297, 2.987, 6.318], [3.943, 5.205, 3.173], [9.285, 4.294, 9.715], [4.449, 8.23, 8.188], [4.557, 4.553, 8.111], [10.327, 1.771, 1.867], [10.448, 7.934, 8.807], [2.096, 9.937, 5.658], [10.1, 1.406, 5.261], [0.188, 0.831, 9.325], [7.45, 9.758, 8.55], [1.387, 3.163, 7.46], [4.6, 9.561, 0.393], [2.019, 7.755, 3.071], [6.565, 7.072, 2.897], [6.903, 10.346, 5.534], [7.59, 1.515, 10.59], [9.659, 5.255, 6.738], [4.623, 0.953, 7.85], [6.485, 4.524, 0.873], [7.249, 6.854, 9.512], [2.226, 6.349, 10.287], [5.53, 2.108, 2.909], [1.993, 6.728, 6.349], [9.59, 8.473, 5.344], [2.275, 0.137, 2.185], [3.185, 2.676, 0.004], [6.499, 6.564, 5.904], [2.88, 2.612, 4.716]], "O": [[3.285, 3.575, 6.703], [7.36, 3.395, 9.996], [8.898, 6.174, 8.504], [8.522, 3.784, 7.733], [0.11, 10.192, 5.724], [10.606, 1.691, 7.481], [0.83, 0.473, 0.707], [0.486, 7.629, 0.091], [3.027, 8.945, 1.539], [8.538, 9.839, 4.225], [5.874, 8.705, 1.892], [8.983, 3.9, 5.244], [8.791, 0.426, 9.275], [8.329, 9.201, 6.786], [3.577, 0.771, 0.689], [6.114, 4.655, 6.743], [8.159, 5.686, 0.267], [9.725, 2.443, 10.533], [7.568, 5.224, 2.694], [4.566, 2.646, 8.968], [5.528, 5.97, 4.289], [9.113, 1.861, 3.549], [0.477, 5.082, 0.249], [2.55, 6.07, 1.755], [1.627, 2.933, 1.273], [6.86, 2.973, 4.303], [8.455, 6.563, 5.488], [10.458, 7.323, 6.858], [10.004, 3.819, 2.375], [1.02, 2.639, 5.497], [0.236, 6.478, 2.695], [8.768, 0.423, 1.369], [6.093, 8.681, 9.753], [3.765, 7.651, 10.001], [8.614, 8.441, 9.658], [3.057, 4.62, 9.647], [3.934, 10.063, 9.034], [8.332, 8.045, 2.244], [3.916, 6.336, 7.272], [6.365, 0.771, 9.086], [1.93, 2.034, 9.118], [2.955, 8.626, 6.798], [4.696, 3.421, 1.362], [5.698, 9.773, 7.145], [6.481, 8.28, 4.718], [5.774, 5.427, 9.638], [2.77, 9.55, 3.882], [4.565, 3.529, 4.097], [0.431, 9.009, 2.45], [3.105, 0.915, 6.265], [3.615, 1.362, 3.268], [0.576, 9.692, 8.569], [0.959, 5.062, 6.152], [0.184, 4.409, 8.387], [5.823, 1.571, 6.351], [6.146, 0.503, 1.134], [1.586, 6.85, 8.465], [6.233, 0.366, 3.75], [6.342, 7.35, 7.716], [7.247, 2.81, 1.823], [3.008, 6.554, 4.4], [1.012, 7.988, 4.914], [8.265, 1.174, 6.13], [0.922, 1.079, 3.442], [5.282, 6.024, 1.744], [2.18, 4.115, 3.475]], "Ti": [[8.339, 3.684, 3.446], [10.1, 7.745, 1.661], [0.96, 4.633, 1.972]]}}, "structure_relaxed_by_dft": {"cubic_cell_side_angstrom": 10.621, "positions_angstrom": {"Hf": [[7.448, 10.004, 2.399], [7.292, 2.953, 6.32], [3.954, 5.196, 3.15], [9.287, 4.314, 9.713], [4.441, 8.236, 8.186], [4.571, 4.562, 8.141], [10.313, 1.773, 1.844], [10.449, 7.904, 8.786], [2.052, 9.921, 5.68], [10.083, 1.443, 5.236], [0.198, 0.823, 9.303], [7.45, 9.764, 8.535], [1.391, 3.16, 7.453], [4.594, 9.556, 0.404], [2.015, 7.756, 3.076], [6.569, 7.079, 2.914], [6.861, 10.315, 5.518], [7.593, 1.524, 10.562], [9.656, 5.236, 6.722], [4.6, 0.968, 7.85], [6.49, 4.539, 0.878], [7.248, 6.873, 9.511], [2.223, 6.354, 10.286], [5.515, 2.107, 2.907], [2.006, 6.72, 6.328], [9.575, 8.482, 5.351], [2.266, 0.144, 2.193], [3.193, 2.68, 0.004], [6.452, 6.532, 5.921], [2.918, 2.619, 4.75]], "O": [[3.309, 3.553, 6.722], [7.37, 3.413, 9.996], [8.894, 6.165, 8.505], [8.521, 3.776, 7.731], [0.065, 10.204, 5.707], [10.598, 1.705, 7.469], [0.832, 0.478, 0.688], [0.497, 7.619, 0.082], [3.023, 8.935, 1.561], [8.498, 9.786, 4.203], [5.869, 8.709, 1.906], [9.009, 3.829, 5.25], [8.802, 0.424, 9.273], [8.309, 9.185, 6.774], [3.584, 0.782, 0.713], [6.123, 4.632, 6.762], [8.151, 5.708, 0.281], [9.725, 2.448, 10.512], [7.563, 5.221, 2.709], [4.586, 2.656, 8.989], [5.501, 5.974, 4.281], [9.078, 1.848, 3.518], [0.48, 5.074, 0.252], [2.554, 6.071, 1.752], [1.628, 2.929, 1.264], [6.857, 2.965, 4.312], [8.415, 6.535, 5.497], [10.457, 7.292, 6.84], [10.007, 3.82, 2.393], [1.054, 2.621, 5.484], [0.243, 6.489, 2.688], [8.767, 0.43, 1.348], [6.102, 8.697, 9.756], [3.771, 7.656, 10.002], [8.624, 8.443, 9.628], [3.054, 4.619, 9.65], [3.935, 10.075, 9.044], [8.322, 8.043, 2.224], [3.943, 6.329, 7.249], [6.374, 0.797, 9.05], [1.955, 2.019, 9.102], [2.944, 8.61, 6.805], [4.681, 3.447, 1.377], [5.68, 9.774, 7.159], [6.437, 8.273, 4.748], [5.776, 5.424, 9.642], [2.737, 9.564, 3.899], [4.585, 3.536, 4.097], [0.429, 9.013, 2.436], [3.09, 0.898, 6.277], [3.608, 1.362, 3.291], [0.57, 9.675, 8.527], [0.975, 5.041, 6.158], [0.183, 4.407, 8.376], [5.795, 1.56, 6.332], [6.15, 0.504, 1.107], [1.604, 6.833, 8.455], [6.244, 0.381, 3.731], [6.343, 7.36, 7.726], [7.236, 2.816, 1.822], [3.0, 6.547, 4.395], [1.011, 7.994, 4.916], [8.25, 1.144, 6.101], [0.881, 1.067, 3.42], [5.297, 6.038, 1.737], [2.194, 4.107, 3.472]], "Ti": [[8.327, 3.668, 3.441], [10.092, 7.746, 1.652], [0.971, 4.616, 1.983]]}}, "run_times": ["melt and quench on the learned potential PET-MAD-S 1.6 (with VASP's single points, to correct its pressure), 6 runs (99 atoms): 3,977 to 16,218 s each on 4 vCPUs (AMD EPYC, Intel Xeon).", "r²SCAN+rVV10 relaxation in VASP, 6 runs (99 atoms): 552 to 1,686 s each on 16 vCPUs (AMD EPYC).", "r²SCAN response to a field in VASP, 4 runs (99 atoms): 1,567 to 1,959 s each on 16 vCPUs (AMD EPYC, Intel Xeon).", "r²SCAN+rVV10 force constants in VASP, 4 runs (99 atoms): 880 to 2,991 s each on 16 vCPUs (AMD EPYC).", "r²SCAN+rVV10 elastic constants in VASP, 6 runs (99 atoms): 1,324 to 3,676 s each on 16 vCPUs (AMD EPYC).", "HSE06 levels in VASP, 4 runs (99 atoms): 252 to 364 s each on 16 vCPUs (AMD EPYC).", "r²SCAN optical spectrum in VASP, 4 runs (99 atoms): 450 to 856 s each on 16 vCPUs (AMD EPYC, Intel Xeon)."]}